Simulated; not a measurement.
{"formula": "Pd3Pt3Ag2", "space_group": "C2/m", "property": "optical response and colour of a metal", "method": {"name": "r²SCAN", "program": "dft", "known_error": "In our tests on 21 metals, its reflectance near 633 nm missed the measured one by 4 percentage points in the median, but by 19 to 28 in copper, TiN and AuAl₂, and in an earlier test by 38 in VN."}, "notes": ["The spectrum is that of independent particles, without local fields or spin–orbit coupling. The free electrons' damping isn't calculated, but taken as 0.1 eV. The transitions between bands are smeared by 0.1 eV, and their lifetimes, which would smooth peaks and dips, are left out.", "A reflectance is a flat surface's at normal incidence, and the colour is that of its mirror reflection in daylight. They and ε are means over polarisations. The film is free-standing and has that mean ε, and the sunlight is AM1.5G. The sphere is far smaller than the wavelength, and a value for a range is a mean over photon energy.", "r²SCAN puts the filled d bands of Ag too high, so any transitions from them begin too low, in a true metal by some tenths of an eV.", "The lowest plasmon is taken as the first energy at which ε₁ rises through zero with an ε₂ under 2, or under 5 if that zero is sharp."], "values": {"unscreened_plasma_energy_of_free_electrons_eV": 4.28, "least_unscreened_plasma_energy_over_polarisations_eV": 3.93, "polarisation_of_plasmon_and_onset": "in the direction in which the crystal conducts best", "lowest_plasmon_eV": null, "interband_onset_eV": null, "reflectance_percent": {"450 nm": 62, "550 nm": 67, "633 nm": 71, "650 nm": 71}, "permittivity_at_633_nm": {"ε1": -15, "ε2": 18}, "interband_ε2": {"0.5 eV": 140, "0.75 eV": 76, "1 eV": 53, "1.25 eV": 39, "1.5 eV": 30, "2 eV": 18, "3 eV": 11, "5 eV": 4.8}, "plasmonic_quality_−ε1/ε2_at_633_nm": 0.79, "colour_CIELAB": {"L*": 86, "a*": 1, "b*": 4, "C*": 4}, "sunlight_absorbed_by_an_opaque_piece_percent": 27, "daylight_through_a_10_nm_film_percent": 23, "width_of_hyperbolic_range_eV": 0.0, "absorption_of_a_small_sphere_in_water_um2_per_um3": {"400 to 700 nm": 16, "700 to 1350 nm": 3.0}, "mean_interband_ε2_from_800_to_2500_nm": 60}, "structure": {"cell": {"a": 5.556, "b": 11.144, "c": 4.869, "beta": 124.31}, "sites": [["Pd", "2a", 0, 0, 0], ["Pd", "4h", 0, 0.1259, 0.5], ["Pt", "2b", 0, 0.5, 0], ["Pt", "4h", 0, 0.3816, 0.5], ["Ag", "4g", 0, 0.2497, 0]], "relaxed_in": "r²SCAN", "starting_structure": "a calculated one from the Alexandria database"}, "ground_state": {"method": "r²SCAN", "program": "dft", "energy_above_hull_meV_per_atom": 45, "magnetic_order": "none"}, "notes_on_the_results": {"notes": ["The free electrons' plasma energy is 4.28 eV (4.8 at 7° from a, 4.1 along b and 3.9 nearly perpendicular to the ab plane). The plasmon is given for light polarised in the direction in which the crystal conducts best. That polarisation's ε₁ first rises through zero at 6.97 eV, but with an ε₂ of 2.9 that is too damped to count as a plasmon. With such a loss a zero counts only if its width is under a fifth of its energy, and this one's width is 5.96 eV. That polarisation has no plasmon up to 24 eV.", "For light polarised in the direction in which the crystal conducts best, the ε₂ of the transitions between bands is already over 1 at 0.3 eV, the lowest energy that is looked at, so no onset is given.", "At 633 nm, depending on the polarisation, the reflectance runs from 68 to 72%, a contrast of 4 points.", "The absorption of a small sphere of it in water has no strong, clear peak between 0.5 and 5 eV, but rises to 101 μm² per μm³ by 5 eV. The sphere's plasmon needs ε₁ near −3.5 and a small ε₂.", "From 6.77 eV to 7.09 eV, ε₁ is negative for one polarisation and positive for another. But to count as hyperbolic it has to be larger in size than ε₂ in both, and no such range is 0.05 eV wide. Within that stretch it comes nearest at 6.96 eV, where ε is −0.15 + 2.9i at 21° from c and 0.17 + 3.0i at 55° from a."]}, "run_times": {"this_property": ["r²SCAN single point with independent-particle optics (8 atoms, 540 k-points, 144 bands, k·p interpolation between the k-points): 3.9 min on 4 vCPUs (AMD EPYC)."]}}